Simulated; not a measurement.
{"stack_from_the_bottom_up": "Cu(001) | Al-terminated CuAl2(001)", "subject": "The electrical resistance and the adhesion of a clean, sharp join of two conductors, as at the floor of a via in a chip's wiring.", "series": ["Sharp joins of Cu and CuAl2 (what changes is their faces or their orientation, and with those the strains of the match)", "Sharp joins with Cu(001) (what changes is the other conductor, and with it the match of the lattices)", "Sharp joins with Al-terminated CuAl2(001) (what changes is the other conductor, and with it the match of the lattices)"], "method": {"structure": "Plane-wave PAW r²SCAN in our DFT code, at 0 K, with a smooth cutoff centred on 450 eV and no spin–orbit coupling. The slab has 346 atoms and 183 Å², with vacuum beyond it and a dipole correction. Its crystals share one plane lattice, at which each bulk was relaxed along the normal. Each lead's outer planes keep that bulk's spacing, and the upper ones move as one block. The rest was relaxed with 6 k-points in the plane and 0.2 eV of Gaussian smearing, without spin.", "search": "The learned potentials PET-MAD-XS and PET-MAD proposed forms, in 585 relaxations and short anneals. Those varied each crystal's translation and twin, and the number of each lead's atoms at its face (by whole formula units), which come from or go to its bulk. 2 of 2 independent searches ended within 0.01 J/m² of PET-MAD's lowest. r²SCAN relaxed 6 forms, and the lowest that kept both leads' crystals whole is given. The faces, their terminations and orientation, and the repeat were chosen, and not searched. The interfaces were kept sharp, so mixing and reaction weren't tried.", "resistance": "Landauer transmission at zero bias between two semi-infinite perfect crystals, from plane-wave PAW DFT in our DFT code, in r²SCAN, PBEsol and LAK (the meta-GGA of Lebeda, Aschebrock and Kümmel), all on one structure. The junction's potential comes from a slab of 621 atoms, with about 15 Å or more of each crystal, k-points that span 38 Å or more, a Gaussian smearing of 0.1 eV and no search for lower electronic states. Each crystal's potential comes from a bulk run of its own. The plane waves fade out smoothly around 450 eV in r²SCAN, 360 eV in PBEsol and 570 eV in LAK. The conductance per area, G, is averaged over the electrons' energies at 300 K, with the atoms at rest, and is summed over 34 inequivalent k-points in r²SCAN, on a fixed mesh of 8×8. With G₁ and G₂ the perfect crystals' ballistic conductances, the specific resistance is 1/G − (1/G₁ + 1/G₂)/2, a formula that takes the arriving electrons' directions to be randomised. 1 fΩ m² is 10⁻¹⁵ Ω m².", "adhesion": "The work of adhesion parts two materials. A bare lead is left with a perfect, pure face, for which any atoms come from or go to its bulk. Each half keeps the stack's plane lattice, and was shaken and relaxed by r²SCAN, with no search for reconstructions. The energies are single points with 10 k-points and 0.15 eV of smearing, extrapolated to none, each with a search for lower electronic states, which tries other magnetic orders in r²SCAN only. PBEsol and RPBE use r²SCAN's structures, scaled evenly to their own mean volume of the two leads."}, "checks_and_errors": {"resistance": "This method missed its lab check. On sharp joins of 27 pairs of elemental metals, the main method differed from the resistances measured in cold, mostly sputtered multilayers by a factor of 1.8 on average, with 16 too high, and several off by over threefold. A magnet counted by a quarter of the sum of its two spins' resistances. Without the 4 pairs that mix most in those samples the mean factor was 1.6. Where two pairs' measurements differ by over 75%, it ordered them rightly 83% of the time. Through a layer of h-BN it was many orders of magnitude under the one measurement, whose transferred sheet may not have been in clean contact. We found no usable measurement for a conducting liner, a residue or a compound's join. As a second code, SIESTA with TBtrans repeated 88 of our smaller junctions in PBEsol, on the same structures and by the same formula. Of those, 53 had a liner or residue, and 81 were drawn at random. It gave no result on 2 more. It hadn't finished 2 more. Our DFT code's whole resistance differed from SIESTA's by a median 1.9%, and by at most 17%.", "adhesion": "Works of adhesion missed our lab check, on 12 similar pairs, nearly all with Cu. Clean cells at 0 K differed from the measurements, most of which were made hot, by 99% of their size on average (10 too high).", "our_tests_of_these_stacks": "In 12 stacks, longer leads with refined k-points moved the resistance by under 4%, but by 9% through graphene. In eight, denser k-points moved the work by under 1%. Relaxing 4 Å more of each lead moved the work by up to 3%, and the resistance by up to 4% in six joins and by 5, 9 and 21% through three crystalline films. In 12 joins drawn at random, a search of twice the effort from another seed found a form over 0.01 J/m² lower once, by 0.02 J/m². Another orientation can change both values far more. ", "limits": "A real join is often rough, mixed or contaminated. A small repeat has no widely spaced misfit dislocations, and fixes the crystals' orientation and strain."}, "layers_in_r²SCAN": {"lower Cu": {"crystal": "fcc", "surface_cells": 29, "principal_strains_in_the_plane_percent": [-0.7, -0.7], "strain_along_the_normal_percent": 1.0}, "upper CuAl2": {"crystal": "θ phase", "surface_cells": 5, "principal_strains_in_the_plane_percent": [0.7, 0.7], "strain_along_the_normal_percent": -0.5, "least_angle_between_its_closest_rows_and_those_of_the_crystal_below_deg": 3}, "atoms_added_to_the_lower_and_the_upper_lead's_perfect_face": [0, 3]}, "resistance": {"by_method": {"r²SCAN": {"specific_resistance_fOhm_m2": 0.969, "conductance_per_fOhm_m2": 0.5321, "perfect_crystal's_ballistic_conductance_per_fOhm_m2": {"lower Cu": 1.11, "upper CuAl2": 1.08}, "percent_of_channels_reflected": {"lower Cu": 52.1, "upper CuAl2": 50.9}, "percent_that_must_reflect_for_want_of_a_channel_at_the_same_wavevector_of_this_cell": {"lower Cu": 7.0, "upper CuAl2": 5.0}, "change_in_the_resistance_on_every_other_k_point_percent": 4.0}, "PBEsol": {"specific_resistance_fOhm_m2": 0.936, "conductance_per_fOhm_m2": 0.5463, "perfect_crystal's_ballistic_conductance_per_fOhm_m2": 1.12, "percent_of_channels_reflected": 51.1, "percent_that_must_reflect_for_want_of_a_channel_at_the_same_wavevector_of_this_cell": 6.0, "program's_estimate_of_the_k_sum's_error_in_the_conductance_percent": 0.8}, "LAK": {"specific_resistance_fOhm_m2": 1.0, "conductance_per_fOhm_m2": 0.5196, "perfect_crystal's_ballistic_conductance_per_fOhm_m2": {"lower Cu": 1.11, "upper CuAl2": 1.06}, "percent_of_channels_reflected": {"lower Cu": 53.1, "upper CuAl2": 51.1}, "percent_that_must_reflect_for_want_of_a_channel_at_the_same_wavevector_of_this_cell": {"lower Cu": 8.0, "upper CuAl2": 4.0}, "change_in_the_resistance_on_every_other_k_point_percent": 3.5}}, "range_across_methods_as_percent_of_their_mean": 6.9, "what_it_adds_to_a_via_of_10_by_10_nm_in_r²SCAN_ohm": 9.69, "specific_resistance_if_the_join_scattered_every_electron_at_random_from_r²SCAN's_leads_fOhm_m2": 0.911}, "adhesion": {"lower Cu | upper CuAl2": {"work_of_adhesion_J_m2": {"r²SCAN": 2.45, "PBEsol": 2.59, "RPBE": 1.88}, "work_functions_of_the_parted_faces_in_r²SCAN_eV": {"lower half": 4.54, "upper half": 4.06}}}, "other_low_forms": [{"r²SCAN_energy_over_the_given_form_J_m2": 0.02, "atoms_added_to_the_lower_and_the_upper_lead's_perfect_face": [1, 0], "r²SCAN_specific_resistance_fOhm_m2": 1.09}], "bonds_and_charges_in_r²SCAN": {"lower Cu | upper CuAl2": {"spacing_of_the_two_first_layers_A": 1.95, "their_ranges_of_heights_A": [0.53, 0.39], "pairs_of_the_two_materials": {"Cu-Al": {"shortest_A": 2.33, "within_3.04_A": {"per_nm2": 41.6, "mean_A": 2.6}}, "Cu-Cu": {"shortest_A": 2.48, "within_3.17_A": {"per_nm2": 4.4, "mean_A": 2.86}}}, "atoms_at_the_interface": {"lower Cu": {"Cu": {"atoms": 29}}, "upper CuAl2": {"Al": {"atoms": 22}, "Cu": {"atoms": 1}}}}, "the leads' deeper relaxed planes": {"lower Cu": {"Cu": {"atoms": 87}}, "upper CuAl2": {"Cu": {"atoms": 20}, "Al": {"atoms": 40}}}}, "structure": {"about": "The relaxed slab. Its first 87 atoms and its next 60 are perfect crystal, which the lower and the upper lead continue.", "cell_A": [[13.5176, 0.0, 0.0], [0.0, 13.5176, 0.0], [0.0, 0.0, 36.0]], "atoms_A": [["Cu", 3.496, 8.157, 10.112], ["Cu", 4.428, 5.827, 10.112], ["Cu", 5.36, 3.496, 10.112], ["Cu", 6.293, 1.165, 10.112], ["Cu", 7.225, 12.352, 10.112], ["Cu", 8.157, 10.022, 10.112], ["Cu", 9.089, 7.691, 10.112], ["Cu", 10.022, 5.36, 10.112], ["Cu", 10.954, 3.03, 10.112], ["Cu", 11.886, 0.699, 10.112], ["Cu", 12.818, 11.886, 10.112], ["Cu", 0.233, 9.556, 10.112], ["Cu", 1.165, 7.225, 10.112], ["Cu", 2.098, 4.894, 10.112], ["Cu", 3.03, 2.564, 10.112], ["Cu", 3.962, 0.233, 10.112], ["Cu", 4.894, 11.42, 10.112], ["Cu", 5.827, 9.089, 10.112], ["Cu", 6.759, 6.759, 10.112], ["Cu", 7.691, 4.428, 10.112], ["Cu", 8.623, 2.098, 10.112], ["Cu", 9.556, 13.285, 10.112], ["Cu", 10.488, 10.954, 10.112], ["Cu", 11.42, 8.623, 10.112], ["Cu", 12.352, 6.293, 10.112], ["Cu", 13.285, 3.962, 10.112], ["Cu", 0.699, 1.631, 10.112], ["Cu", 1.631, 12.818, 10.112], ["Cu", 2.564, 10.488, 10.112], ["Cu", 4.195, 9.789, 8.306], ["Cu", 5.127, 7.458, 8.306], ["Cu", 6.06, 5.127, 8.306], ["Cu", 6.992, 2.797, 8.306], ["Cu", 7.924, 0.466, 8.306], ["Cu", 8.856, 11.653, 8.306], ["Cu", 9.789, 9.322, 8.306], ["Cu", 10.721, 6.992, 8.306], ["Cu", 11.653, 4.661, 8.306], ["Cu", 12.585, 2.331, 8.306], ["Cu", 0.0, 0.0, 8.306], ["Cu", 0.932, 11.187, 8.306], ["Cu", 1.864, 8.856, 8.306], ["Cu", 2.797, 6.526, 8.306], ["Cu", 3.729, 4.195, 8.306], ["Cu", 4.661, 1.864, 8.306], ["Cu", 5.593, 13.051, 8.306], ["Cu", 6.526, 10.721, 8.306], ["Cu", 7.458, 8.39, 8.306], ["Cu", 8.39, 6.06, 8.306], ["Cu", 9.322, 3.729, 8.306], ["Cu", 10.255, 1.398, 8.306], ["Cu", 11.187, 12.585, 8.306], ["Cu", 12.119, 10.255, 8.306], ["Cu", 13.051, 7.924, 8.306], ["Cu", 0.466, 5.593, 8.306], ["Cu", 1.398, 3.263, 8.306], ["Cu", 2.331, 0.932, 8.306], ["Cu", 3.263, 12.119, 8.306], ["Cu", 4.894, 11.42, 6.5], ["Cu", 5.827, 9.089, 6.5], ["Cu", 6.759, 6.759, 6.5], ["Cu", 7.691, 4.428, 6.5], ["Cu", 8.623, 2.098, 6.5], ["Cu", 9.556, 13.285, 6.5], ["Cu", 10.488, 10.954, 6.5], ["Cu", 11.42, 8.623, 6.5], ["Cu", 12.352, 6.293, 6.5], ["Cu", 13.285, 3.962, 6.5], ["Cu", 0.699, 1.631, 6.5], ["Cu", 1.631, 12.818, 6.5], ["Cu", 2.564, 10.488, 6.5], ["Cu", 3.496, 8.157, 6.5], ["Cu", 4.428, 5.827, 6.5], ["Cu", 5.36, 3.496, 6.5], ["Cu", 6.293, 1.165, 6.5], ["Cu", 7.225, 12.352, 6.5], ["Cu", 8.157, 10.022, 6.5], ["Cu", 9.089, 7.691, 6.5], ["Cu", 10.022, 5.36, 6.5], ["Cu", 10.954, 3.03, 6.5], ["Cu", 11.886, 0.699, 6.5], ["Cu", 12.818, 11.886, 6.5], ["Cu", 0.233, 9.556, 6.5], ["Cu", 1.165, 7.225, 6.5], ["Cu", 2.098, 4.894, 6.5], ["Cu", 3.03, 2.564, 6.5], ["Cu", 3.962, 0.233, 6.5], ["Cu", 13.408, 7.173, 25.361], ["Cu", 8.001, 9.876, 25.361], ["Cu", 2.593, 12.58, 25.361], ["Cu", 10.704, 1.766, 25.361], ["Cu", 5.297, 4.469, 25.361], ["Cu", 9.352, 5.821, 25.361], ["Cu", 3.945, 8.525, 25.361], ["Cu", 12.056, 11.228, 25.361], ["Cu", 6.649, 0.414, 25.361], ["Cu", 1.242, 3.118, 25.361], ["Al", 1.305, 5.392, 26.555], ["Al", 9.416, 8.095, 26.555], ["Al", 4.009, 10.799, 26.555], ["Al", 12.119, 13.502, 26.555], ["Al", 6.712, 2.688, 26.555], ["Al", 11.992, 8.954, 26.555], ["Al", 6.585, 11.658, 26.555], ["Al", 1.178, 0.844, 26.555], ["Al", 9.289, 3.547, 26.555], ["Al", 3.882, 6.251, 26.555], ["Al", 1.671, 8.588, 26.555], ["Al", 9.782, 11.292, 26.555], ["Al", 4.375, 0.478, 26.555], ["Al", 12.485, 3.181, 26.555], ["Al", 7.078, 5.885, 26.555], ["Al", 11.626, 5.758, 26.555], ["Al", 6.219, 8.461, 26.555], ["Al", 0.812, 11.165, 26.555], ["Al", 8.923, 0.351, 26.555], ["Al", 3.516, 3.054, 26.555], ["Cu", 3.945, 8.525, 27.75], ["Cu", 12.056, 11.228, 27.75], ["Cu", 6.649, 0.414, 27.75], ["Cu", 1.242, 3.118, 27.75], ["Cu", 9.352, 5.821, 27.75], ["Cu", 13.408, 7.173, 27.75], ["Cu", 8.001, 9.876, 27.75], ["Cu", 2.593, 12.58, 27.75], ["Cu", 10.704, 1.766, 27.75], ["Cu", 5.297, 4.469, 27.75], ["Al", 5.361, 6.743, 28.944], ["Al", 13.471, 9.447, 28.944], ["Al", 8.064, 12.151, 28.944], ["Al", 2.657, 1.336, 28.944], ["Al", 10.768, 4.04, 28.944], ["Al", 2.53, 10.306, 28.944], ["Al", 10.641, 13.009, 28.944], ["Al", 5.233, 2.195, 28.944], ["Al", 13.344, 4.899, 28.944], ["Al", 7.937, 7.602, 28.944], ["Al", 5.726, 9.94, 28.944], ["Al", 0.319, 12.643, 28.944], ["Al", 8.43, 1.829, 28.944], ["Al", 3.023, 4.533, 28.944], ["Al", 11.133, 7.236, 28.944], ["Al", 2.164, 7.109, 28.944], ["Al", 10.275, 9.813, 28.944], ["Al", 4.868, 12.516, 28.944], ["Al", 12.978, 1.702, 28.944], ["Al", 7.571, 4.406, 28.944], ["Cu", 0.761, 1.594, 17.414], ["Cu", 1.69, 12.82, 17.512], ["Cu", 2.487, 10.428, 17.181], ["Cu", 3.517, 8.147, 17.495], ["Cu", 4.448, 5.799, 17.457], ["Cu", 5.428, 3.518, 17.419], ["Cu", 6.34, 1.159, 17.408], ["Cu", 7.118, 12.327, 17.34], ["Cu", 8.121, 10.027, 17.671], ["Cu", 9.123, 7.748, 17.296], ["Cu", 10.02, 5.433, 17.455], ["Cu", 10.939, 3.074, 17.419], ["Cu", 11.871, 0.732, 17.471], ["Cu", 12.759, 11.921, 17.505], ["Cu", 0.23, 9.557, 17.212], ["Cu", 1.143, 7.191, 17.428], ["Cu", 2.134, 4.91, 17.315], ["Cu", 3.12, 2.541, 17.303], ["Cu", 4.016, 0.26, 17.353], ["Cu", 4.867, 11.323, 17.388], ["Cu", 5.85, 9.002, 17.283], ["Cu", 6.832, 6.743, 17.357], ["Cu", 7.752, 4.394, 17.136], ["Cu", 8.612, 2.134, 17.144], ["Cu", 9.432, 13.28, 17.367], ["Cu", 10.424, 11.045, 17.33], ["Cu", 11.362, 8.705, 17.36], ["Cu", 12.357, 6.316, 17.535], ["Cu", 13.245, 3.966, 17.266], ["Cu", 1.413, 3.248, 15.552], ["Cu", 2.333, 0.905, 15.568], ["Cu", 3.258, 12.118, 15.556], ["Cu", 4.195, 9.748, 15.529], ["Cu", 5.117, 7.424, 15.55], ["Cu", 6.056, 5.134, 15.526], ["Cu", 6.953, 2.781, 15.453], ["Cu", 7.895, 0.441, 15.505], ["Cu", 8.811, 11.641, 15.533], ["Cu", 9.76, 9.367, 15.535], ["Cu", 10.74, 7.002, 15.559], ["Cu", 11.652, 4.707, 15.52], ["Cu", 12.577, 2.318, 15.579], ["Cu", -0.01, 0.005, 15.57], ["Cu", 0.89, 11.249, 15.533], ["Cu", 1.862, 8.784, 15.506], ["Cu", 2.82, 6.531, 15.542], ["Cu", 3.764, 4.2, 15.551], ["Cu", 4.695, 1.857, 15.502], ["Cu", 5.574, 13.032, 15.538], ["Cu", 6.529, 10.695, 15.546], ["Cu", 7.475, 8.403, 15.526], ["Cu", 8.426, 6.093, 15.501], ["Cu", 9.395, 3.758, 15.475], ["Cu", 10.283, 1.391, 15.537], ["Cu", 11.182, 12.621, 15.586], ["Cu", 12.089, 10.294, 15.548], ["Cu", 13.026, 7.903, 15.559], ["Cu", 0.466, 5.62, 15.568], ["Cu", 2.102, 4.894, 13.751], ["Cu", 3.03, 2.557, 13.745], ["Cu", 3.951, 0.222, 13.729], ["Cu", 4.885, 11.406, 13.738], ["Cu", 5.825, 9.08, 13.726], ["Cu", 6.761, 6.765, 13.729], ["Cu", 7.701, 4.437, 13.724], ["Cu", 8.636, 2.094, 13.73], ["Cu", 9.557, 13.279, 13.737], ["Cu", 10.481, 10.971, 13.734], ["Cu", 11.414, 8.634, 13.743], ["Cu", 12.361, 6.305, 13.72], ["Cu", 13.295, 3.966, 13.756], ["Cu", 0.696, 1.629, 13.752], ["Cu", 1.625, 12.825, 13.734], ["Cu", 2.549, 10.484, 13.751], ["Cu", 3.503, 8.147, 13.718], ["Cu", 4.43, 5.822, 13.716], ["Cu", 5.351, 3.505, 13.699], ["Cu", 6.287, 1.141, 13.697], ["Cu", 7.21, 12.34, 13.714], ["Cu", 8.148, 10.022, 13.717], ["Cu", 9.103, 7.709, 13.716], ["Cu", 10.038, 5.386, 13.705], ["Cu", 10.982, 3.028, 13.718], ["Cu", 11.891, 0.701, 13.733], ["Cu", 12.797, 11.9, 13.733], ["Cu", 0.222, 9.559, 13.756], ["Cu", 1.159, 7.212, 13.721], ["Cu", 2.795, 6.525, 11.92], ["Cu", 3.719, 4.193, 11.918], ["Cu", 4.657, 1.861, 11.919], ["Cu", 5.583, 13.041, 11.913], ["Cu", 6.519, 10.715, 11.916], ["Cu", 7.46, 8.389, 11.916], ["Cu", 8.391, 6.064, 11.917], ["Cu", 9.33, 3.73, 11.926], ["Cu", 10.258, 1.397, 11.92], ["Cu", 11.185, 12.589, 11.918], ["Cu", 12.119, 10.255, 11.926], ["Cu", 13.052, 7.934, 11.921], ["Cu", 0.469, 5.586, 11.923], ["Cu", 1.399, 3.262, 11.93], ["Cu", 2.325, 0.935, 11.927], ["Cu", 3.255, 12.113, 11.924], ["Cu", 4.188, 9.79, 11.923], ["Cu", 5.129, 7.457, 11.915], ["Cu", 6.065, 5.131, 11.913], ["Cu", 6.995, 2.795, 11.924], ["Cu", 7.93, 0.464, 11.917], ["Cu", 8.853, 11.653, 11.919], ["Cu", 9.792, 9.332, 11.918], ["Cu", 10.729, 7.001, 11.913], ["Cu", 11.662, 4.662, 11.919], ["Cu", 12.596, 2.332, 11.925], ["Cu", 0.0, 0.0, 11.921], ["Cu", 0.925, 11.188, 11.934], ["Cu", 1.86, 8.858, 11.93], ["Al", 2.575, 1.206, 19.342], ["Al", 11.457, 4.674, 19.432], ["Al", 6.971, 5.114, 19.216], ["Al", 12.777, 9.049, 19.305], ["Al", 8.243, 11.986, 19.478], ["Al", 0.586, 5.008, 19.228], ["Al", 7.974, 7.748, 19.431], ["Al", 0.921, 11.063, 19.157], ["Al", 10.808, 12.943, 19.373], ["Al", 5.275, 2.102, 19.472], ["Al", 3.241, 3.972, 19.274], ["Al", 10.809, 7.232, 19.342], ["Al", 5.346, 7.24, 19.291], ["Al", 0.06, 13.447, 19.453], ["Al", 8.459, 1.082, 19.233], ["Al", 12.779, 2.422, 19.179], ["Al", 9.116, 3.598, 19.092], ["Al", 2.709, 6.609, 19.406], ["Al", 10.186, 9.846, 19.419], ["Al", 4.992, 12.777, 19.366], ["Cu", 5.225, 4.401, 20.615], ["Cu", 13.432, 7.043, 20.463], ["Cu", 8.079, 9.867, 20.661], ["Cu", 2.546, 12.535, 20.511], ["Cu", 10.634, 1.854, 20.416], ["Cu", 1.272, 3.036, 20.581], ["Cu", 9.248, 5.715, 20.504], ["Cu", 3.9, 8.579, 20.614], ["Cu", 12.179, 11.207, 20.488], ["Cu", 6.685, 0.38, 20.642], ["Al", 6.706, 2.668, 21.829], ["Al", 1.362, 5.38, 21.792], ["Al", 9.42, 8.048, 21.797], ["Al", 4.077, 10.834, 21.873], ["Al", 12.096, 13.503, 21.788], ["Al", 3.937, 6.277, 21.83], ["Al", 11.95, 8.911, 21.818], ["Al", 6.624, 11.649, 21.828], ["Al", 1.189, 0.823, 21.824], ["Al", 9.259, 3.533, 21.854], ["Al", 7.014, 5.898, 21.797], ["Al", 1.652, 8.537, 21.781], ["Al", 9.847, 11.305, 21.791], ["Al", 4.381, 0.445, 21.776], ["Al", 12.47, 3.218, 21.758], ["Al", 3.521, 2.984, 21.811], ["Al", 11.573, 5.809, 21.856], ["Al", 6.217, 8.486, 21.781], ["Al", 0.822, 11.176, 21.895], ["Al", 8.963, 0.325, 21.789], ["Cu", 9.31, 5.808, 22.968], ["Cu", 3.941, 8.537, 23.002], ["Cu", 12.069, 11.227, 22.962], ["Cu", 6.665, 0.4, 23.018], ["Cu", 1.233, 3.115, 22.967], ["Cu", 5.275, 4.466, 22.997], ["Cu", 13.41, 7.144, 22.941], ["Cu", 8.027, 9.869, 23.021], ["Cu", 2.6, 12.59, 22.969], ["Cu", 10.723, 1.776, 22.914], ["Al", 10.763, 4.037, 24.169], ["Al", 5.361, 6.749, 24.193], ["Al", 13.469, 9.431, 24.152], ["Al", 8.082, 12.15, 24.19], ["Al", 2.665, 1.337, 24.19], ["Al", 7.943, 7.599, 24.176], ["Al", 2.518, 10.306, 24.175], ["Al", 10.654, 13.018, 24.161], ["Al", 5.24, 2.192, 24.181], ["Al", 13.334, 4.894, 24.168], ["Al", 11.129, 7.23, 24.182], ["Al", 5.739, 9.926, 24.175], ["Al", 0.316, 12.663, 24.194], ["Al", 8.446, 1.826, 24.161], ["Al", 3.013, 4.537, 24.178], ["Al", 7.559, 4.4, 24.172], ["Al", 2.155, 7.116, 24.163], ["Al", 10.289, 9.819, 24.174], ["Al", 4.865, 12.521, 24.182], ["Al", 12.966, 1.709, 24.161], ["Al", 3.481, 10.554, 19.291], ["Cu", 1.721, 8.78, 19.239], ["Al", 6.057, 10.137, 19.404]]}, "run_times": ["r²SCAN relaxation of a bulk crystal, in our DFT code (1 atoms): 7 s on 8 vCPUs (AMD EPYC).", "r²SCAN relaxation of a bulk crystal, in our DFT code (6 atoms): 35 s on 16 vCPUs (AMD EPYC).", "r²SCAN relaxation of the bulk crystals on their common plane lattice, in our DFT code (6 atoms): 39 s on 16 vCPUs (AMD EPYC).", "search for the stack's forms with the learned potentials PET-MAD-XS and PET-MAD, 2 runs (346 atoms): 3,318 to 3,748 s each on 32 vCPUs (AMD EPYC, Intel Xeon).", "r²SCAN relaxation of the stack, in our DFT code, 6 runs (343 to 346 atoms): 30 to 40 s each on one H100.", "r²SCAN single point of a strained bulk crystal, in our DFT code, 2 runs (1 to 6 atoms): 34 to 68 s each on 16 vCPUs (AMD EPYC, Intel Xeon).", "r²SCAN single point, in our DFT code, 4 runs (140 to 346 atoms): 42 to 138 s each on one H100.", "r²SCAN relaxation of one of the parted halves, in our DFT code, 2 runs (140 to 203 atoms): 14 to 21 s each on one H100.", "PBEsol relaxation of a bulk crystal, in our DFT code (1 atoms): 6 s on 8 vCPUs (AMD EPYC).", "PBEsol relaxation of a bulk crystal, in our DFT code (6 atoms): 99 s on 16 vCPUs (Intel Xeon).", "PBEsol single point, in our DFT code, 3 runs (140 to 346 atoms): 17 to 62 s each on one H100.", "RPBE relaxation of a bulk crystal, in our DFT code (1 atoms): 10 s on 8 vCPUs (AMD EPYC).", "RPBE relaxation of a bulk crystal, in our DFT code (6 atoms): 32 s on 16 vCPUs (AMD EPYC).", "RPBE single point, in our DFT code, 3 runs (140 to 346 atoms): 23 to 66 s each on one H100.", "PBEsol single point of a strained bulk crystal, in our DFT code (6 atoms): 154 s on 16 vCPUs (Intel Xeon).", "RPBE single point of a strained bulk crystal, in our DFT code (6 atoms): 94 s on 16 vCPUs (Intel Xeon).", "r²SCAN transmission in our DFT code, 2 runs (619 to 621 atoms): 676 to 730 s each on one H100.", "PBEsol transmission in our DFT code, 2 runs (621 atoms): 498 to 2,611 s each on one H100.", "LAK transmission in our DFT code (621 atoms): 1,032 s on one H100."]}